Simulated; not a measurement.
{"formula": "BiCuIrO6", "space_group": "Pc", "property": "orbital make-up of the electronic states", "method": {"name": "r²SCAN+U (U = 3 eV on Cu), with Löwdin's projections of the states", "program": "our DFT code", "known_error": "In our tests on eleven compounds of Cr to Ni, VASP's U, which acts on other orbitals than our DFT code's, gave the d states 1 to 9 points more of the valence edge, in one made the lowest empty state another band's, and moved the d states' centre up by up to 0.4 eV and the anion's p down by up to 0.6 in the five where those were compared, while another choice of orbitals often changes a share by 10 to 60% of itself."}, "notes": ["Our DFT code projects the states on free atoms' orbitals, made orthogonal by Löwdin's method, and our own script averages over energy, so counts and shares are approximate.", "A shell's centre is the mean energy of the middle 80% of its filled states, over all its element's atoms, and its marks are the means around their 10% and 90% points. Its count includes its share of the bonds, so a formally empty shell has one too.", "What a shell has below the lowest energy that is counted, as in the 2s bands of N, O and F, is left out, so its count can be short.", "Energies are from the valence-band top, and states are counted down to −12 eV, or −17 for Bi 6s. A shell may have gaps between its marks, so its centre is a mean and needn't be a level. Weight in a distant band can pull a mark far out, and the centre too.", "The U lowers the filled states of the shell that it acts on and raises the empty ones, so these figures depend on its size.", "The shares of the highest filled and the lowest empty state are means over any states that are degenerate with them. Those within 0.3 eV can differ, since a flatter band nearby can outweigh that state.", "The rest of the states lies in shells that aren't named, such as most elements' outer s, or in no orbital, as between the atoms. Most metals' empty p shells aren't projected on, so their neighbours' counts and shares take in part of that weight.", "These states are calculated without spin–orbit coupling, which would split Bi 6p and Ir 5d, and could mix or swap the make-up of the band edges.", "The remaining notes are on the crystal's structure and ground state.", "The ground state's band edges weren't searched for again with spin–orbit coupling, so its gap with that may be too wide. The ground state's two gaps alone don't show whether spin–orbit coupling has inverted the bands.", "The magnetic orders were compared without spin–orbit coupling, which is strong on Ir, and can change which is lowest.", "r²SCAN+U can choose the wrong magnetic order, or give one to a crystal that really has none.", "Where Cu is beyond divalent, the gap and the moments can be false: r²SCAN with a U gave both to LaCuO₃, whose films are paramagnetic metals (Wang et al., arXiv:2504.07369, 2025).", "With a U, an order of the d orbitals can distort a crystal far more than it really does."], "caution": "The crystal's structure or ground state is in some doubt; see the notes after the results.", "values": {"filled_shells": {"Bi 6s": {"electrons_per_atom": 1.2, "centre_eV": -9.28, "lower_mark_eV": -10.4, "upper_mark_eV": -2.7}, "Bi 6p": {"electrons_per_atom": 1.1, "centre_eV": -5.03, "lower_mark_eV": -7.3, "upper_mark_eV": -1.8}, "Cu 3d": {"electrons_per_atom": 9.1, "centre_eV": -3.82, "lower_mark_eV": -5.9, "upper_mark_eV": -1.6}, "Ir 5d": {"electrons_per_atom": 6.2, "centre_eV": -4.3, "lower_mark_eV": -7.1, "upper_mark_eV": -0.4}, "O 2p": {"electrons_per_atom": 4.9, "centre_eV": -3.5, "lower_mark_eV": -6.8, "upper_mark_eV": -1.0}}, "shares_within_0.3_eV_of_the_valence_band_top_percent": {"O 2p": 55, "Ir 5d": 34, "Cu 3d": 6, "Bi 6p": 1, "Bi 6s": 1, "the rest": 3}, "shares_within_0.3_eV_of_the_conduction_band_bottom_percent": {"O 2p": 45, "Ir 5d": 40, "Cu 3d": 5, "Bi 6s": 4, "Bi 6p": 2, "the rest": 4}, "shares_of_the_highest_filled_state_percent": {"O 2p": 62, "Ir 5d": 35, "Cu 3d": 1, "the rest": 1}, "shares_of_the_lowest_empty_state_percent": {"O 2p": 48, "Bi 6s": 24, "Ir 5d": 13, "Cu 3d": 5, "Bi 6p": 1, "the rest": 9}}, "structure": {"cell": {"a": 4.689, "b": 4.681, "c": 10.601, "beta": 114.64}, "sites": [["Bi", "2a", 0, 0.234, 0], ["Cu", "2a", 0.333, 0.2557, 0.3317], ["Ir", "2a", 0.6607, 0.2663, 0.6679], ["O", "2a", 0.321, 0.0897, 0.5011], ["O", "2a", 0.3635, 0.4456, 0.1735], ["O", "2a", 0.6166, 0.0583, 0.8177], ["O", "2a", 0.6778, 0.4632, 0.5097], ["O", "2a", 0.9488, 0.0147, 0.1664], ["O", "2a", 0.9945, 0.4567, 0.8189]], "relaxed_in": "r²SCAN+U (U = 3 eV on Cu)", "starting_structure": "a calculated one from the Alexandria database"}, "ground_state": {"method": "r²SCAN+U", "program": "our DFT code", "energy_above_hull_meV_per_atom": 29, "magnetic_order": "antiferromagnetic"}, "notes_on_the_results": {"notes": ["The remaining notes are on the crystal's structure and ground state.", "The crystal's relaxation began in space group P4_2nm with 18 atoms in the primitive cell, and didn't keep that symmetry.", "The electrons with a U may settle in several states, and this is the lowest that a search found in this cell.", "The crystal has moments on Ir, which has no U, and in our tests on such compounds so narrow a gap in r²SCAN+U was typically a seventh of HSE06's."]}, "run_times": {"this_property": ["Our DFT code, r²SCAN+U single point with density of states (36 atoms, 54 k-points, 432-point k-mesh for the density of states, spin-polarised): 11 min on 16 vCPUs (Intel Xeon)."]}}